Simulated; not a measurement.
{"formula": "LaP3O9·3H2O", "space_group": "P-6", "property": "Bader charges", "method": {"name": "r²SCAN, with Bader's analysis of the density", "program": "our DFT code", "known_error": "In our tests on over 100 crystals, our DFT code's and VASP's mean charges of an element differed by 0.01 e in the median, and by about 0.3 e at most, in perchlorates, where our DFT code's match a calculation with all the electrons."}, "notes": ["Sites are numbered by element in the order of the structure's list, and are given only where an element's atoms differ by 0.05 e or more.", "A Bader charge is not an oxidation state: in a salt it's usually smaller, and in an alloy it also counts how the atoms share the space.", "Our own script averages the atoms' charges, and gives any maximum of the density on a bond between two like atoms of a non-metal or metalloid to those atoms.", "The remaining notes are on the crystal's structure and ground state.", "The gap in r²SCAN is typically 20 to 30% too narrow, by our tests."], "values": {"mean_charges_e": {"La": 2.42, "H": 0.62, "P": 3.88, "O": -1.48}, "charges_of_unlike_sites_e": {"O1": -1.23, "O2": -1.62, "O3": -1.54}, "mean_basin_volumes_Å3": {"La": 17.5, "H": 2.1, "P": 2.9, "O": 16.3}}, "structure": {"cell": {"a": 6.699, "c": 6.183}, "sites": [["La", "1a", 0, 0, 0], ["H", "6l", 0.0411, 0.497, 0.1233], ["P", "3k", 0.3877, 0.2807, 0.5], ["O", "3j", 0.0335, 0.4043, 0], ["O", "3k", 0.476, 0.0988, 0.5], ["O", "6l", 0.2687, 0.2636, 0.2921]], "relaxed_in": "r²SCAN", "starting_structure": "a measured one from the Crystallography Open Database"}, "ground_state": {"method": "r²SCAN", "program": "our DFT code", "energy_above_hull_meV_per_atom": 32, "magnetic_order": "none"}, "notes_on_the_results": {"notes": ["The basins leave out 3% of the cell, where the density is under 0.001 electrons per bohr³."]}, "run_times": {"this_property": ["Our DFT code, r²SCAN single point with Bader charges (22 atoms, 6×6×6 k-mesh): 38 s on 4 vCPUs (AMD EPYC)."]}}